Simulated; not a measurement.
{"formula": "FrCo3O6", "space_group": "C2/m", "property": "band gap", "method": {"name": "HSE06, without phonons or spin–orbit coupling, but for the values that name the coupling", "program": "dft", "known_error": "In our tests on 44 magnetic insulators of 3d metals, HSE06 missed the measured gap, mostly an edge of absorption, by 0.7 eV on average, and was usually too wide."}, "notes": ["Whether the gap is direct is judged in the zone of the magnetic cell, which is twice as large as the crystal's primitive cell and folds its bands.", "Excitations within a partly filled d shell can absorb light far below this gap.", "That is with the moments along c, and is only an estimate, since a magnet's band edges may be other states in the two methods.", "The remaining notes are on the crystal's structure and ground state.", "Nearly all the compounds of Fr from which the hull is built are copies of like elements' compounds, so a missing competing phase is likelier than usual.", "r²SCAN+U can choose the wrong magnetic order, or give one to a crystal that really has none."], "structure": {"cell": {"a": 4.877, "b": 8.432, "c": 7.429, "beta": 104.34}, "sites": [["Fr", "2a", 0, 0, 0], ["Co", "2d", 0, 0.5, 0.5], ["Co", "4h", 0, 0.1667, 0.5], ["O", "4i", 0.2143, 0, 0.6331], ["O", "8j", 0.2176, 0.3311, 0.6322]], "relaxed_in": "r²SCAN+U (U = 2.3 eV on Co)", "starting_structure": "a guess, made by putting other elements into another crystal's structure, with its cell estimated from like compounds, by learned potentials and a fit to DFT's volumes"}, "values": {"band_gap_eV": 2.65, "gap_type": "indirect", "least_direct_gap_eV": 2.69, "band_gap_with_spin_orbit_eV": 2.63, "sizes_of_the_largest_moments_within_atomic_spheres_μB": {"Co": 1.04}}, "ground_state": {"method": "r²SCAN+U", "program": "dft", "energy_above_hull_meV_per_atom": 0, "band_gap_eV": 1.69, "band_gap_with_spin_orbit_eV": 1.67, "magnetic_order": "antiferromagnetic"}, "notes_on_the_results": {"notes": ["The gap with spin–orbit coupling is HSE06's, less the 0.02 eV that the coupling takes from the gap in r²SCAN+U on this structure."]}, "run_times": {"this_property": ["HSE06 single point with band energies (20 atoms, 18 k-points, bands at 7 k-points, spin-polarised): 50 s on 32 vCPUs (AMD EPYC)."]}}